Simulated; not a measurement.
{"formula": "C15H12S8", "space_group": "P2_1/c", "property": "effective masses", "method": {"name": "r²SCAN+rVV10 without spin–orbit coupling or phonons, as the bare bands' conductivity masses, averaged over each edge's carriers at 300 K", "program": "The DFT code and BoltzTraP2 26.3.1", "known_error": "We have no test on crystals of molecules or on bands as narrow as its electrons', whose masses depend strongly on the functional, and whose real carriers often hop as small polarons."}, "notes": ["A carrier's mass is the harmonic mean over directions.", "The distance to the next band is the least at one k-point, among the states within 0.1 eV of the edge.", "A density-of-states mass gives the effective density of states at 300 K, and can lie under the conductivity mass where a band isn't parabolic.", "Values are capped at 50 mₑ. A heavier mass is only rough, and the interpolation's noise can make it far too light.", "Coordinates of k are in the reciprocal axes of the conventional cell."], "caution": "The crystal's structure or ground state is in some doubt; see the notes after the results.", "values": {"electron_mass_mₑ": 21, "electron_masses_by_direction_mₑ": {"at 14° from [101]": 12, "along b": 19, "at 15° from [10−1]": "over 50"}, "electron_density_of_states_mass_mₑ": 15, "effective_density_of_conduction_states_at_300_K_per_cm3": 1.5e+21, "conduction_bottom_at": "zone-boundary point k = (0.5, 0, 0)", "distance_to_the_next_conduction_band_eV": 0.0, "hole_mass_mₑ": 2.4, "hole_masses_by_direction_mₑ": {"along c": 1.2, "along b": 2.5, "normal to the bc plane": "over 50"}, "hole_density_of_states_mass_mₑ": 3.7, "effective_density_of_valence_states_at_300_K_per_cm3": 1.8e+20, "valence_top_at": "Γ", "distance_to_the_next_valence_band_eV": 0.08}, "structure": {"cell": {"a": 8.739, "b": 6.86, "c": 14.821, "beta": 91.6}, "sites": [["C", "2a", 0, 0, 0], ["C", "4e", 0.0096, 0.1219, 0.3214], ["C", "4e", 0.1768, 0.1286, 0.3047], ["C", "4e", 0.2968, 0.1393, 0.3662], ["C", "4e", 0.4308, 0.5021, 0.019], ["C", "4e", 0.4364, 0.1319, 0.2337], ["C", "4e", 0.4344, 0.6281, 0.3295], ["C", "4e", 0.443, 0.1416, 0.3261], ["H", "4e", 0.0104, 0.5571, 0.1126], ["H", "4e", 0.0525, 0.5356, 0.2296], ["H", "4e", 0.0422, 0.7673, 0.1787], ["H", "4e", 0.341, 0.5403, 0.3002], ["H", "4e", 0.39, 0.7746, 0.3414], ["H", "4e", 0.4684, 0.5653, 0.3947], ["S", "4e", 0.1078, 0.6363, 0.4474], ["S", "4e", 0.2473, 0.1262, 0.1969], ["S", "4e", 0.2773, 0.1483, 0.4838], ["S", "4e", 0.3862, 0.6568, 0.1092]], "relaxed_in": "r²SCAN+rVV10", "starting_structure": "a measured one from the Crystallography Open Database"}, "ground_state": {"method": "r²SCAN+rVV10", "program": "dft", "energy_above_hull_meV_per_atom": 180, "magnetic_order": "none"}, "notes_on_the_results": {"notes": ["Electrons, whose edge lies at the zone-boundary point k = (0.5, 0, 0): 12.0 mₑ at 14° from [101], 19.0 along b and 110 at 15° from [10−1], with a harmonic mean of 20.7. Their density-of-states mass, with all bands and valleys, is 15.1 mₑ. At the edge's own wavevector, the next band lies 0.07 eV higher. Among the states within 0.1 eV of the edge, that vertical distance falls to zero.", "The valence band comes within 0.02 eV of its top at the zone-boundary point k = (0.5, 0, 0) too.", "Holes, whose edge lies at Γ: 1.17 mₑ along c, 2.48 along b and 170 normal to the bc plane, with a harmonic mean of 2.38. Their band comes within 0.02 eV of that edge at the zone-boundary point k = (0.5, 0, 0), where the gap counts as direct. Their density-of-states mass, with all bands and valleys, is 3.75 mₑ. At the edge's own wavevector, the next band lies 0.29 eV lower. Among the states within 0.1 eV of the edge, that vertical distance falls to about 0.08 eV.", "The remaining notes are on the crystal's structure and ground state.", "Its volume ends 6% smaller than in the measured structure from which it began. The calculation leaves out thermal and zero-point expansion.", "In our tests on crystals of molecules, so narrow a gap in r²SCAN+rVV10 was typically 25 to 40% narrower than HSE06's, which may itself be too narrow."]}, "run_times": {"this_property": ["r²SCAN+rVV10 single point with band energies, 6 runs (70 atoms, 12 k-points): from 18 s (bands at 20 k-points) to 2.1 min (bands at 320 k-points) on 16 vCPUs (Intel Xeon), summing to 7.5 min.", "BoltzTraP2, band interpolation and Boltzmann transport (70 atoms, 6 bands, 430 irreducible k-points): 9 s on 4 vCPUs (AMD EPYC).", "Together these used 2.0 vCPU-hours."]}}